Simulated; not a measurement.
{"formula": "SrGe2F6", "space_group": "C2/m", "property": "effective masses", "method": {"name": "r²SCAN+rVV10 without spin–orbit coupling or phonons, as the bare bands' conductivity masses, averaged over each edge's carriers at 300 K", "program": "The DFT code and BoltzTraP2 26.3.1", "known_error": "We have no test on bands as narrow as its holes', whose masses depend strongly on the functional, and whose real carriers often hop as small polarons, while in our tests the electrons' masses of 12 semiconductors were 8% off HSE06's."}, "notes": ["A carrier's mass is the harmonic mean over directions.", "The distance to the next band is the least at one k-point, among the states within 0.1 eV of the edge.", "Coordinates of k are in the reciprocal axes of the conventional cell.", "The remaining notes are on the crystal's structure and ground state.", "The gap of a halide in r²SCAN+rVV10 is typically 25 to 35% too narrow, by our tests."], "caution": "The crystal's structure or ground state is in some doubt; see the notes after the results.", "structure": {"cell": {"a": 9.861, "b": 6.725, "c": 4.412, "beta": 79.77}, "sites": [["Sr", "2a", 0, 0, 0], ["Ge", "4i", 0.3339, 0, 0.4411], ["F", "4i", 0.1417, 0, 0.4185], ["F", "8j", 0.1388, 0.3026, 0.8517]], "relaxed_in": "r²SCAN+rVV10", "starting_structure": "a calculated one from the Alexandria database"}, "values": {"electron_mass_mₑ": 0.86, "electron_masses_by_direction_mₑ": {"along a": 0.52, "along b": 1.1, "normal to the ab plane": 1.5}, "electron_density_of_states_mass_mₑ": 1.5, "effective_density_of_conduction_states_at_300_K_per_cm3": 4.4e+19, "conduction_bottom_at": "near k = (0, 0.6, 0)", "distance_to_the_next_conduction_band_eV": 0.7, "hole_mass_mₑ": 4.2, "hole_masses_by_direction_mₑ": {"along c": 1.9, "normal to the bc plane": 7.1, "along b": 20}, "hole_density_of_states_mass_mₑ": 7.8, "effective_density_of_valence_states_at_300_K_per_cm3": 5.5e+20, "valence_top_at": "zone-boundary point k = (0, 0, 0.5)", "distance_to_the_next_valence_band_eV": 0.87}, "ground_state": {"method": "r²SCAN+rVV10", "program": "dft", "energy_above_hull_meV_per_atom": 96, "magnetic_order": "none"}, "notes_on_the_results": {"notes": ["The remaining notes are on the crystal's structure and ground state.", "The crystal's relaxation moved far from the starting structure.", "The crystal's strongest bonds, judged by their lengths, formed layers before its relaxation, and now form a three-dimensional network."]}, "run_times": {"this_property": ["r²SCAN+rVV10 single point with band energies, 5 runs (9 atoms, 64 k-points): from 7 s (bands at 116 k-points) to 14 s (bands at 320 k-points) on 16 vCPUs (AMD EPYC), summing to 48 s.", "r²SCAN+rVV10 single point with band energies (9 atoms, 64 k-points, bands at 2 k-points): 6 s on 4 vCPUs (AMD EPYC).", "BoltzTraP2, band interpolation and Boltzmann transport (9 atoms, 2 bands, 639 irreducible k-points): 10 s on 4 vCPUs (Intel Xeon).", "Together these used 14 vCPU-minutes."]}}